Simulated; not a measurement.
{"formula": "AlN", "space_group": "Fm-3m", "property": "band gap under pressure", "method": {"name": "r²SCAN, from cells of slightly less and more volume with the shape and atoms relaxed, at 0 K", "program": "dft", "known_error": "In our tests of r²SCAN on nine mostly stiff crystals without moments, the gap's dE/d ln V was on average 1.0 eV from the measured one and its dE/dP 7 meV per GPa, though a soft crystal's error per GPa can be many times that."}, "notes": ["The remaining notes are on the crystal's structure and ground state.", "A real form can lie above another if it is made at high pressure or temperature. DFT can also misrank two forms, as r²SCAN puts rutile above anatase, and hcp Co above bcc.", "The gap in r²SCAN is typically 20 to 30% too narrow, by our tests."], "caution": "The crystal's structure or ground state is in some doubt; see the notes after the results.", "values": {"gap_slope_with_pressure_meV_per_GPa": 36.8, "gap_slope_with_log_volume_eV": -10.2, "least_direct_gap_slope_with_log_volume_eV": -15.0, "hydrostatic_bulk_modulus_GPa": 276}, "measured": ["Measured: bulk modulus 295 GPa (powder, diamond anvil cell equation of state).", "Measured on AlN (wurtzite, P63mc): pressure slope of the gap 49 meV/GPa."], "structure": {"cell": {"a": 4.038}, "sites": [["Al", "4a", 0, 0, 0], ["N", "4b", 0.5, 0.5, 0.5]], "relaxed_in": "r²SCAN", "starting_structure": "a calculated one from the Materials Project"}, "ground_state": {"method": "r²SCAN", "program": "dft", "energy_above_hull_meV_per_atom": 169, "band_gap_eV": 5.52, "magnetic_order": "none"}, "notes_on_the_results": {"notes": ["With 2% less and more volume (steps of 0.02 in ln V), and the shape and atoms relaxed, the pressure changes by +5.74 and −5.31 GPa, which is a bulk modulus of 276 GPa.", "The r²SCAN gap changes by +205 meV when squeezed and by −202 meV when stretched, so dE/d ln V is −10.17 eV and dE/dP is 36.8 meV per GPa.", "The least direct gap changes by +303 meV when squeezed and by −297 meV when stretched, so its dE/d ln V is −15.00 eV and its dE/dP is 54.3 meV per GPa.", "The remaining notes are on the crystal's structure and ground state.", "The crystal lies 169 meV per atom above another structure of this formula, a measured one (COD 9008860) in space group P6_3mc."]}, "run_times": {"this_property": ["r²SCAN relaxation in a fixed cell, 3 runs (2 atoms, 13×13×13 k-mesh, 1 step): 4 to 5 s each on 4 vCPUs (AMD EPYC), summing to 14 s.", "r²SCAN single point with band energies, 3 runs (2 atoms, 8×8×8 k-mesh, bands at 52 k-points): 3 to 4 s each on 4 vCPUs (AMD EPYC), summing to 10 s.", "Together these used 96 vCPU-seconds."]}}